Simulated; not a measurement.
{"formula": "Cu2Mg(PO4)2", "space_group": "C2", "property": "band gap", "method": {"name": "HSE06, without phonons or spin–orbit coupling", "program": "dft", "known_error": "In our tests on nine magnetic oxides of copper, HSE06's gap was always wider than the measured one, by 1.4 eV on average."}, "notes": ["Whether the gap is direct is judged in the zone of the magnetic cell, which is twice as large as the crystal's primitive cell and folds its bands.", "Excitations within a partly filled d shell can absorb light far below this gap.", "The remaining notes are on the crystal's structure and ground state.", "r²SCAN can choose the wrong magnetic order, or give one to a crystal that really has none."], "structure": {"cell": {"a": 5.51, "b": 9.499, "c": 6.058, "beta": 116.24}, "sites": [["Cu", "2a", 0, 0, 0], ["Cu", "2b", 0, 0.2342, 0.5], ["Mg", "2a", 0, 0.3465, 0], ["P", "2a", 0, 0.6385, 0], ["P", "2b", 0, 0.8936, 0.5], ["O", "4c", 0.043, 0.9924, 0.3225], ["O", "4c", 0.1029, 0.5362, 0.8619], ["O", "4c", 0.2343, 0.7399, 0.1569], ["O", "4c", 0.2494, 0.7985, 0.6456]], "relaxed_in": "r²SCAN", "starting_structure": "a calculated one from the Materials Project"}, "values": {"band_gap_eV": 3.78, "gap_type": "direct", "least_direct_gap_eV": 3.78, "sizes_of_the_largest_moments_within_atomic_spheres_μB": {"Cu": 0.79}}, "ground_state": {"method": "r²SCAN", "program": "dft", "energy_above_hull_meV_per_atom": 75, "band_gap_eV": 1.44, "magnetic_order": "antiferromagnetic"}, "notes_on_the_results": {"notes": ["The remaining notes are on the crystal's structure and ground state.", "Another structure of this formula, one from the Materials Project in space group P1, lies 71 meV per atom below the crystal."]}, "run_times": {"this_property": ["HSE06 single point with band energies (26 atoms, 30 k-points, bands at 6 k-points, spin-polarised): 83 s on 16 vCPUs (AMD EPYC)."]}}